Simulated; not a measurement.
{"formula": "CsRb2PdF5", "space_group": "P4/mbm", "property": "Bader charges", "method": {"name": "r²SCAN, with Bader's analysis of the density", "program": "our DFT code", "known_error": "In our tests on over 100 crystals, our DFT code's and VASP's mean charges of an element differed by 0.01 e in the median, and by about 0.3 e at most, in perchlorates, where our DFT code's match a calculation with all the electrons."}, "notes": ["Sites are numbered by element in the order of the structure's list, and are given only where an element's atoms differ by 0.05 e or more.", "A Bader charge is not an oxidation state: in a salt it's usually smaller, and in an alloy it also counts how the atoms share the space.", "Our own script averages the atoms' charges, and gives any maximum of the density on a bond between two like atoms of a non-metal or metalloid to those atoms.", "The remaining notes are on the crystal's structure and ground state.", "In our tests on compounds of Rh, Ir, Pd, Pt or Au with oxygen or a halogen, the gap in r²SCAN was typically 30 to 50% narrower than HSE06's, which may itself be too wide."], "structure": {"cell": {"a": 7.552, "c": 6.399}, "sites": [["Cs", "2a", 0, 0, 0], ["Rb", "4h", 0.1749, 0.6749, 0.5], ["Pd", "2d", 0, 0.5, 0], ["F", "2b", 0, 0, 0.5], ["F", "8k", 0.3697, 0.8697, 0.2163]], "relaxed_in": "r²SCAN", "starting_structure": "a calculated one from the Materials Project"}, "values": {"mean_charges_e": {"Cs": 0.91, "Rb": 0.9, "Pd": 1.04, "F": -0.75}, "charges_of_unlike_sites_e": {"F1": -0.88, "F2": -0.72}, "mean_basin_volumes_Å3": {"Cs": 35.4, "Rb": 24.1, "Pd": 20.1, "F": 15.8}}, "ground_state": {"method": "r²SCAN", "program": "our DFT code", "energy_above_hull_meV_per_atom": 0, "magnetic_order": "none"}, "run_times": {"this_property": ["Our DFT code, r²SCAN single point with Bader charges (18 atoms, 108 k-points): 24 s on 4 vCPUs (AMD EPYC)."]}}